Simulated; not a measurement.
{"formula": "Y3AgCd3Ga2", "space_group": "P-62m", "property": "optical response and colour of a metal", "method": {"name": "r²SCAN", "program": "dft", "known_error": "In our tests on 21 metals, its reflectance near 633 nm missed the measured one by 4 percentage points in the median, but by 19 to 28 in copper, TiN and AuAl₂, and in an earlier test by 38 in VN."}, "notes": ["The spectrum is that of independent particles, without local fields or spin–orbit coupling. The free electrons' damping isn't calculated, but taken as 0.1 eV. The transitions between bands are smeared by 0.1 eV, and their lifetimes, which would smooth peaks and dips, are left out.", "A reflectance is a flat surface's at normal incidence, and the colour is that of its mirror reflection in daylight. They and ε are means over polarisations. The film is free-standing and has that mean ε, and the sunlight is AM1.5G. The sphere is far smaller than the wavelength, and a value for a range is a mean over photon energy. The dip is the lowest clear local minimum from 390 to 750 nm, and its place is only rough.", "The lowest plasmon is taken as the first energy at which ε₁ rises through zero with an ε₂ under 2, or under 5 if that zero is sharp. The strongest peak of energy loss can lie far higher. Over 8 eV ε₁ often grazes zero, so the plasmon can be many eV wide, and another zero could have counted. Its energy hasn't been tested against measurement."], "values": {"unscreened_plasma_energy_of_free_electrons_eV": 3.41, "least_unscreened_plasma_energy_over_polarisations_eV": 2.45, "polarisation_of_plasmon_and_onset": "along c", "lowest_plasmon_eV": 12.0, "interband_onset_eV": null, "reflectance_percent": {"450 nm": 56, "550 nm": 54, "633 nm": 52, "650 nm": 52}, "permittivity_at_633_nm": {"ε1": 3.9, "ε2": 23}, "dip_in_reflectance": {"wavelength_nm": 740, "reflectance_percent": 49}, "interband_ε2": {"0.5 eV": 55, "0.75 eV": 28, "1 eV": 20, "1.25 eV": 22, "1.5 eV": 19, "2 eV": 22, "3 eV": 12, "5 eV": 7.2}, "colour_CIELAB": {"L*": 78, "a*": -1, "b*": 0, "C*": 1}, "sunlight_absorbed_by_an_opaque_piece_percent": 45, "daylight_through_a_10_nm_film_percent": 21, "width_of_hyperbolic_range_eV": 0.0, "absorption_of_a_small_sphere_in_water_um2_per_um3": {"400 to 700 nm": 15, "700 to 1350 nm": 6.5}, "mean_interband_ε2_from_800_to_2500_nm": 26}, "structure": {"cell": {"a": 7.318, "c": 4.331}, "sites": [["Y", "3f", 0.4197, 0, 0], ["Ag", "1a", 0, 0, 0], ["Cd", "3g", 0.7495, 0, 0.5], ["Ga", "2d", "1/3", "2/3", 0.5]], "relaxed_in": "r²SCAN", "starting_structure": "a calculated one from the Open Quantum Materials Database"}, "ground_state": {"method": "r²SCAN", "program": "dft", "energy_above_hull_meV_per_atom": 0, "magnetic_order": "none"}, "notes_on_the_results": {"notes": ["The free electrons' plasma energy is 3.41 eV (2.5 across c and 4.8 along c). The plasmon is given for light polarised along c, where the crystal conducts best. That polarisation's ε₁ first rises through zero at 1.62 eV, but with an ε₂ of 10 that is too damped to count as a plasmon. The lowest zero that is sharp, or has little loss, is the plasmon at 12.00 eV.", "For light polarised along c, the ε₂ of the transitions between bands is already over 1 at 0.3 eV, the lowest energy that is looked at, so no onset is given. A clear window, in which it stays under 1 just above the plasmon, is looked for only where the plasmon lies under 5 eV.", "At 633 nm, by axis, ε is 4.8 + 27i across c and 2.2 + 14i along c. Depending on the polarisation, it reflects 56% across c and 45% along c, a contrast of 11 points.", "The absorption of a small sphere of it in water has no strong, clear peak between 0.5 and 5 eV, but rises to 72 μm² per μm³ by 5 eV. The sphere's plasmon needs ε₁ near −3.5 and a small ε₂.", "From 2.52 eV to 3.79 eV, ε₁ is negative for one polarisation and positive for another, and that is the widest of several such stretches. But to count as hyperbolic it has to be larger in size than ε₂ in both, and no such range is 0.05 eV wide. Within that stretch it comes nearest at 2.92 eV, where ε is −5.6 + 11i across c and 3.9 + 10i along c."]}, "run_times": {"this_property": ["r²SCAN single point with independent-particle optics (9 atoms, 360 k-points, 142 bands, k·p interpolation between the k-points): 5.5 min on 4 vCPUs (Intel Xeon)."]}}